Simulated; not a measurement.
{"formula": "CaThP2", "space_group": "R-3m", "property": "spin–orbit splittings at the band edges", "method": {"name": "r²SCAN with spin–orbit coupling", "program": "dft", "known_error": "In our tests on 11 semiconductors with no atom heavier than tellurium, r²SCAN's split-off energies were typically 5% under the measured ones (in Carrier and Wei, arXiv:cond-mat/0403409), while its gaps are usually too narrow, and its spin splittings have had only one test against measurement (Sakano et al., arXiv:1205.3005)."}, "notes": ["The bands, and so the gap, were made self-consistent with spin–orbit coupling, with no atom moved.", "The crystal has an inversion, which with time reversal keeps every level twofold, so no band's spins are split.", "Coordinates of k are in the reciprocal axes of the conventional cell."], "caution": "The crystal's structure or ground state is in some doubt; see the notes after the results.", "values": {"r²SCAN_gap_without_the_coupling_eV": 0.69, "r²SCAN_gap_with_the_coupling_eV": 0.64, "valence_top_at": "Γ", "conduction_bottom_at": "zone-boundary point k = (0, 0.5, 1)", "valence_spin_splitting_meV": 0, "valence_spin_splitting_coefficient_α_eV_Å": 0, "conduction_spin_splitting_meV": 0, "conduction_spin_splitting_coefficient_α_eV_Å": 0}, "structure": {"cell": {"a": 4.186, "c": 20.13}, "sites": [["Ca", "3a", 0, 0, 0], ["Th", "3b", 0, 0, 0.5], ["P", "6c", 0, 0, 0.2465]], "relaxed_in": "r²SCAN+rVV10", "starting_structure": "a calculated one from the Alexandria database"}, "ground_state": {"method": "r²SCAN+rVV10", "program": "dft", "energy_above_hull_meV_per_atom": 0, "magnetic_order": "none"}, "notes_on_the_results": {"notes": ["Without the coupling, the valence edge at Γ has three levels within 122 meV. With it, the second pair of levels there lies 84 meV lower than the first, and the third 166 meV lower. The closest fit to one threefold level has a split-off energy of 84 meV. That doesn't count as a value, since the fit misses one of the levels by 28 meV.", "Without the coupling, the conduction edge isn't a threefold level that lies clear of the other bands, so it gets no split-off energy.", "The remaining notes are on the crystal's structure and ground state.", "At its size, the gap in r²SCAN+rVV10 is typically 20 to 40% too narrow, by our tests, and can be under half the real one."]}, "run_times": {"this_property": ["r²SCAN single point, 2 runs (4 atoms): 5 s (108 k-points) and 6 s (392 k-points) on 4 vCPUs (Intel Xeon).", "r²SCAN single point with band energies, 2 runs (4 atoms, 256 k-points): 9 s (bands at 32 k-points) and 11 s (bands at 150 k-points) on 4 vCPUs (Intel Xeon).", "r²SCAN+SOC single point with band energies (4 atoms, 196 k-points, with a search for the band edges over many further k-points): 6 s on 16 vCPUs (Intel Xeon).", "Together these used 3.7 vCPU-minutes."]}}